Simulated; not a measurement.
{"material": "amorphous Al₇₆Hf₁₅Si₉ oxide", "family": "amorphous high-κ oxides", "design": {"base": "Al", "second": "Hf", "second_percent": 15, "third": "Si", "third_percent": 9, "fourth": null, "fourth_percent": 0, "nitrogen": 0}, "nominal_atomic_percent": {"Al": 29.01, "Hf": 5.73, "O": 61.83, "Si": 3.44}, "method": "One cell of this glass, which learned potentials quenched from the melt and DFT then relaxed. One cell's values scatter about the glass's. Springs kept the hot anions from pairing. So fast a quench leaves more disorder than a real glass has, and the composition may really crystallise or unmix. VASP then calculated the cells in r²SCAN+rVV10 at one k-point, without spin. A cell counts as relaxed if no force is over 0.15 eV/Å. A learned potential proposes how the ions follow a strain or a field, and directions in which it slides are pinned. That can leave one cell's modulus a fifth too high. The moduli are Voigt's averages, an upper bound. Neighbours are counted within 1.32 times the cation's usual distance to its three nearest anions, and their means are over the cations. The mean bond length averages each kind of bond's median. The formation energy is from the elements' crystals and molecules, whose runs had their own cutoff and k-meshes, with no correction. The electrons' responses are plain r²SCAN's. The spectrum is of independent electrons on a finer mesh, with the empty bands raised by HSE06's shift. Tauc's line is fitted where α is 30,000 to 200,000 per cm, and no gap is given where it ends well below the cells' lowest transitions. The index is at 633 nm, from ε∞ in a finite field, with that spectrum's dispersion.", "check_against_measurements": {"summary": "Against measurements on dense films and bulk glasses of oxides and oxynitrides, this method's mean error, and its root-mean-square error in a change, were: density 1% low and 5% (45 cases); Young's modulus 18% low and 21% (29 cases); index 1% high and 3% (34 cases); dielectric constant κ 3% low and 37% (76 cases); Tauc gap 13% low and 23% (31 cases, and 1 with no value). Over amorphous materials of all sorts, they were 1% high and 2% for 50 bond lengths, and 1% high and 13% for 53 coordination numbers. No formation energy or thermal conductivity was compared.", "properties": {"density": {"bar": "met", "least_change_taken_as_resolved": "12%"}, "Young's modulus": {"bar": "missed, with an error in a change of 21% (23% among films), against a bar of 11% and 64% for predicting no change", "least_change_taken_as_resolved": "26%"}, "refractive index": {"bar": "missed, with an error in a change of 4.1% among films, against a bar of 3.5% and 19% for predicting no change", "least_change_taken_as_resolved": "7%"}, "dielectric constant κ": {"bar": "missed, with an error in a change of 37% (45% among films), against a bar of 15% and 90% for predicting no change", "least_change_taken_as_resolved": "57%"}, "Tauc gap": {"bar": "missed, with an error in a change of 23%, against a bar of 9% and 39% for predicting no change", "least_change_taken_as_resolved": "26%"}, "mean bond length": {"bar": "missed, with an error in a change of 2.7% among films, against a bar of 2% and 22% for predicting no change", "least_change_taken_as_resolved": "4%"}, "mean coordination number": {"bar": "missed, with an error in a change of 13% (15% among films), against a bar of 10% and 69% for predicting no change", "least_change_taken_as_resolved": "17%"}}}, "atoms_in_the_cell": {"Al": 28, "Hf": 6, "O": 60, "Si": 3}, "density_g_per_cm3": 4.471, "youngs_modulus_gpa": 157.212, "mean_coordination": 4.865, "mean_bond_length_angstrom": 1.872, "formation_energy_ev_per_atom": -3.26, "static_dielectric_constant": 10.356, "refractive_index": 1.757, "tauc_gap_ev": 5.908, "bulk_modulus_gpa": 114.005, "shear_modulus_gpa": 61.886, "electronic_dielectric_constant": 3.034, "hse06_gap_between_levels_at_gamma_ev": 5.385, "failures": [], "structure_from_the_learned_potential": {"cubic_cell_side_angstrom": 10.223, "positions_angstrom": {"Al": [[5.261, 1.836, 6.354], [4.077, 0.112, 7.794], [9.436, 7.691, 2.253], [7.236, 8.282, 0.418], [3.336, 6.98, 3.6], [5.531, 1.484, 3.013], [7.003, 9.115, 3.461], [4.405, 2.456, 10.181], [1.747, 4.483, 0.569], [0.338, 5.696, 8.726], [1.356, 3.169, 8.097], [9.956, 2.437, 0.936], [9.935, 8.293, 9.602], [3.491, 4.719, 7.913], [0.385, 7.265, 4.981], [8.866, 0.998, 5.378], [2.132, 7.521, 0.794], [6.808, 3.392, 5.089], [7.662, 6.59, 8.006], [4.968, 7.866, 9.36], [8.807, 5.331, 1.18], [4.969, 7.363, 6.436], [2.33, 7.702, 7.654], [8.439, 0.651, 2.08], [1.798, 0.702, 9.816], [8.71, 3.618, 7.204], [6.395, 3.512, 8.442], [6.881, 3.272, 1.432]], "Hf": [[0.961, 4.693, 3.386], [2.072, 2.205, 5.319], [1.307, 10.085, 2.99], [7.55, 0.632, 8.944], [4.28, 9.634, 1.398], [0.585, 9.998, 7.031]], "O": [[1.434, 7.159, 9.115], [9.182, 6.35, 5.487], [4.568, 1.37, 1.464], [10.199, 5.073, 0.065], [8.046, 0.153, 4.12], [8.379, 2.731, 5.648], [0.574, 9.83, 9.078], [5.873, 9.538, 10.147], [2.557, 9.43, 7.569], [8.617, 3.588, 1.363], [6.694, 5.115, 1.2], [3.692, 1.171, 6.351], [8.498, 7.038, 0.819], [2.967, 3.854, 3.734], [1.132, 1.686, 7.181], [9.612, 5.902, 2.732], [4.63, 3.738, 8.78], [2.902, 8.308, 2.479], [9.34, 6.971, 8.38], [0.023, 4.283, 7.625], [5.421, 3.369, 2.702], [0.481, 8.256, 1.052], [8.788, 0.198, 7.019], [3.469, 1.148, 9.236], [0.417, 0.593, 5.072], [5.861, 1.919, 4.714], [7.957, 2.469, 8.256], [8.05, 9.136, 1.951], [0.955, 3.482, 1.811], [7.142, 1.764, 2.365], [3.624, 6.423, 7.349], [3.466, 3.704, 1.005], [3.43, 8.47, 10.117], [10.12, 1.123, 2.314], [2.637, 3.653, 6.807], [7.072, 4.98, 4.537], [0.973, 2.319, 9.753], [1.792, 6.366, 4.323], [8.679, 1.204, 0.335], [5.463, 9.883, 3.117], [6.612, 7.223, 9.205], [5.798, 0.883, 7.744], [8.352, 9.093, 9.459], [4.505, 6.214, 10.14], [4.399, 7.466, 4.852], [6.755, 6.896, 6.415], [2.23, 0.192, 1.207], [2.039, 5.921, 1.566], [2.068, 4.642, 9.017], [4.427, 5.724, 2.571], [0.1, 8.428, 3.667], [0.582, 3.408, 4.75], [7.428, 7.531, 3.926], [2.659, 0.966, 3.829], [5.835, 7.68, 1.559], [4.875, 8.613, 7.698], [6.234, 2.626, 10.101], [7.585, 4.839, 7.979], [5.904, 3.448, 6.64], [0.98, 7.974, 6.464]], "Si": [[7.634, 6.395, 5.02], [3.989, 4.086, 2.526], [5.424, 6.144, 1.232]]}}, "structure_relaxed_by_dft": {"cubic_cell_side_angstrom": 10.216, "positions_angstrom": {"Al": [[5.254, 1.83, 6.348], [4.066, 0.119, 7.791], [9.427, 7.692, 2.251], [7.237, 8.282, 0.414], [3.334, 6.971, 3.597], [5.511, 1.485, 3.008], [6.993, 9.108, 3.458], [4.4, 2.454, 10.171], [1.736, 4.477, 0.564], [0.338, 5.691, 8.713], [1.357, 3.166, 8.084], [9.95, 2.43, 0.942], [9.936, 8.283, 9.595], [3.491, 4.715, 7.907], [0.392, 7.256, 4.979], [8.86, 0.993, 5.374], [2.131, 7.513, 0.8], [6.802, 3.383, 5.07], [7.656, 6.581, 8.004], [4.962, 7.856, 9.347], [8.796, 5.328, 1.18], [4.967, 7.365, 6.428], [2.336, 7.707, 7.666], [8.434, 0.653, 2.108], [1.794, 0.703, 9.805], [8.704, 3.611, 7.197], [6.39, 3.495, 8.434], [6.88, 3.267, 1.431]], "Hf": [[0.953, 4.686, 3.384], [2.072, 2.204, 5.309], [1.316, 10.072, 2.985], [7.538, 0.632, 8.958], [4.281, 9.63, 1.388], [0.58, 9.982, 7.023]], "O": [[1.427, 7.159, 9.116], [9.178, 6.351, 5.489], [4.564, 1.374, 1.456], [10.189, 5.073, 0.066], [8.044, 0.155, 4.105], [8.368, 2.72, 5.642], [0.567, 9.83, 9.072], [5.876, 9.547, 10.139], [2.544, 9.44, 7.581], [8.615, 3.586, 1.371], [6.695, 5.112, 1.202], [3.684, 1.166, 6.34], [8.493, 7.035, 0.819], [2.962, 3.851, 3.73], [1.132, 1.682, 7.178], [9.603, 5.902, 2.733], [4.625, 3.723, 8.769], [2.903, 8.298, 2.473], [9.33, 6.965, 8.373], [0.023, 4.281, 7.615], [5.417, 3.372, 2.689], [0.485, 8.257, 1.057], [8.776, 0.189, 7.01], [3.463, 1.15, 9.233], [0.423, 0.585, 5.068], [5.838, 1.92, 4.704], [7.956, 2.458, 8.25], [8.042, 9.13, 1.95], [0.958, 3.471, 1.813], [7.127, 1.761, 2.364], [3.628, 6.422, 7.347], [3.456, 3.701, 0.996], [3.43, 8.453, 10.107], [10.121, 1.12, 2.321], [2.639, 3.652, 6.795], [7.068, 4.976, 4.53], [0.973, 2.324, 9.744], [1.796, 6.356, 4.321], [8.67, 1.205, 0.352], [5.457, 9.875, 3.106], [6.609, 7.232, 9.193], [5.785, 0.888, 7.748], [8.356, 9.092, 9.459], [4.506, 6.204, 10.123], [4.397, 7.474, 4.844], [6.745, 6.88, 6.417], [2.232, 0.187, 1.199], [2.037, 5.911, 1.567], [2.065, 4.643, 9.006], [4.42, 5.723, 2.565], [0.101, 8.421, 3.668], [0.571, 3.404, 4.755], [7.414, 7.528, 3.93], [2.675, 0.964, 3.817], [5.827, 7.684, 1.546], [4.858, 8.611, 7.686], [6.236, 2.619, 10.092], [7.581, 4.832, 7.98], [5.912, 3.438, 6.631], [1.001, 7.96, 6.456]], "Si": [[7.627, 6.391, 5.021], [3.979, 4.082, 2.518], [5.422, 6.142, 1.229]]}}, "run_times": ["melt and quench on the learned potential PET-MAD-S 1.6 (with VASP's single points, to correct its pressure), 6 runs (97 to 102 atoms): 5,295 to 8,649 s each on 4 vCPUs (AMD EPYC).", "r²SCAN+rVV10 relaxation in VASP, 6 runs (97 to 102 atoms): 232 to 544 s each on 16 vCPUs (AMD EPYC, Intel Xeon).", "r²SCAN response to a field in VASP, 4 runs (97 to 102 atoms): 439 to 1,080 s each on 16 vCPUs (AMD EPYC, Intel Xeon).", "r²SCAN+rVV10 force constants in VASP, 4 runs (97 to 102 atoms): 426 to 773 s each on 16 vCPUs (AMD EPYC).", "r²SCAN+rVV10 elastic constants in VASP, 6 runs (97 to 102 atoms): 624 to 1,234 s each on 16 vCPUs (AMD EPYC).", "HSE06 levels in VASP, 4 runs (97 to 102 atoms): 74 to 147 s each on 16 vCPUs (AMD EPYC, Intel Xeon).", "r²SCAN optical spectrum in VASP, 4 runs (97 to 102 atoms): 522 to 687 s each on 16 vCPUs (AMD EPYC)."]}